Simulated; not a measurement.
{"formula": "Mg3HfZr12", "space_group": "P4/mmm", "property": "optical response and colour of a metal", "method": {"name": "r²SCAN", "program": "dft", "known_error": "In our tests on 21 metals, its reflectance near 633 nm missed the measured one by 4 percentage points in the median, but by 19 to 28 in copper, TiN and AuAl₂, and in an earlier test by 38 in VN."}, "notes": ["The spectrum is that of independent particles, without local fields or spin–orbit coupling. The free electrons' damping isn't calculated, but taken as 0.1 eV. The transitions between bands are smeared by 0.1 eV, and their lifetimes, which would smooth peaks and dips, are left out.", "A reflectance is a flat surface's at normal incidence, and the colour is that of its mirror reflection in daylight. They and ε are means over polarisations. The film is free-standing and has that mean ε, and the sunlight is AM1.5G. The sphere is far smaller than the wavelength, and a value for a range is a mean over photon energy.", "The lowest plasmon is taken as the first energy at which ε₁ rises through zero with an ε₂ under 2, or under 5 if that zero is sharp. The strongest peak of energy loss can lie far higher. Over 8 eV ε₁ often grazes zero, so the plasmon can be many eV wide, and another zero could have counted. Its energy hasn't been tested against measurement."], "values": {"unscreened_plasma_energy_of_free_electrons_eV": 2.46, "least_unscreened_plasma_energy_over_polarisations_eV": 2.06, "polarisation_of_plasmon_and_onset": "across c", "lowest_plasmon_eV": 15.88, "interband_onset_eV": null, "reflectance_percent": {"450 nm": 54, "550 nm": 56, "633 nm": 61, "650 nm": 61}, "permittivity_at_633_nm": {"ε1": -5.8, "ε2": 22}, "interband_ε2": {"0.5 eV": 87, "0.75 eV": 76, "1 eV": 55, "1.25 eV": 42, "1.5 eV": 30, "2 eV": 21, "3 eV": 16, "5 eV": 6.1}, "plasmonic_quality_−ε1/ε2_at_633_nm": 0.27, "colour_CIELAB": {"L*": 80, "a*": 2, "b*": 2, "C*": 3}, "sunlight_absorbed_by_an_opaque_piece_percent": 36, "daylight_through_a_10_nm_film_percent": 23, "width_of_hyperbolic_range_eV": 0.0, "absorption_of_a_small_sphere_in_water_um2_per_um3": {"400 to 700 nm": 15, "700 to 1350 nm": 4.1}, "mean_interband_ε2_from_800_to_2500_nm": 57}, "structure": {"cell": {"a": 4.501, "c": 17.924}, "sites": [["Mg", "1a", 0, 0, 0], ["Mg", "2g", 0, 0, 0.2485], ["Hf", "1b", 0, 0, 0.5], ["Zr", "1c", 0.5, 0.5, 0], ["Zr", "1d", 0.5, 0.5, 0.5], ["Zr", "2h", 0.5, 0.5, 0.2462], ["Zr", "4i", 0, 0.5, 0.1247], ["Zr", "4i", 0, 0.5, 0.3757]], "relaxed_in": "r²SCAN", "starting_structure": "a calculated one from the Alexandria database"}, "ground_state": {"method": "r²SCAN", "program": "dft", "energy_above_hull_meV_per_atom": 57, "magnetic_order": "none"}, "notes_on_the_results": {"notes": ["The free electrons' plasma energy is 2.46 eV (2.6 across c and 2.1 along c). The plasmon is given for light polarised across c, where the crystal conducts best. That polarisation's ε₁ first rises through zero at 0.49 eV, but with an ε₂ of 90 that is too damped to count as a plasmon. The lowest zero that is sharp, or has little loss, is the plasmon at 15.88 eV.", "For light polarised across c, the ε₂ of the transitions between bands is already over 1 at 0.3 eV, the lowest energy that is looked at, so no onset is given. A clear window, in which it stays under 1 just above the plasmon, is looked for only where the plasmon lies under 5 eV.", "The absorption of a small sphere of it in water has no strong, clear peak between 0.5 and 5 eV, but rises to 88 μm² per μm³ by 5 eV. The sphere's plasmon needs ε₁ near −3.5 and a small ε₂.", "From 7.43 eV to 7.59 eV, ε₁ is negative for one polarisation and positive for another, and that is the widest of several such stretches. But to count as hyperbolic it has to be larger in size than ε₂ in both, and no such range is 0.05 eV wide. Within that stretch it comes nearest at 7.52 eV, where ε is 0.10 + 4.1i across c and −0.47 + 4.2i along c."]}, "run_times": {"this_property": ["r²SCAN single point with independent-particle optics (16 atoms, 196 k-points, 98-point k-mesh for the optics, 270 bands, k·p interpolation between the k-points): 2.3 min on 4 vCPUs (AMD EPYC)."]}}